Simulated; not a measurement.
{"series": "Core levels after a step on bare α-Al₂O₃(0001): HfCl₄ loses one Cl after another, the first as it arrives from the gas", "what_changes": "the number of ligands already lost", "about": "These values are gathered from the members' own records, and the series may have further members that aren't given here. A pair of members is compared in the methods that have both. The methods disagree on it if two put it in opposite orders, each by more than any stated margin, and it's otherwise too close to tell if one is within that margin. Signs are counted likewise. A percentage is null where the mean size is within the margin. Agreement between methods doesn't show that they're right.", "quantities": [{"quantity": "Hf 4f7/2 binding energy from the clean face's vacuum level, in eV", "methods_and_checks": ["Plane-wave PAW DFT in VASP 6.6.1, as the difference of total energies with and without a core hole, corrected on a surface for the hole's periodic images. Each functional takes the same structure, which r²SCAN+rVV10 in our DFT code relaxed, mostly from a learned potential's proposal. Each element's binding energies are tied to one measured line, so the functionals' agreement on their size shows little, and it's their changes between members that test them. The runs have a frozen core, and on our test molecules r²SCAN's 2p shifts of Al, Si, P and S were on average 6 to 7% larger than all-electron PySCF's, by up to 0.6 eV, and some metals' were off by as large a share or more. A small shift whose initial- and final-state parts nearly cancel can be off by a larger one. A member with unlike atoms of an element gives the sort that its note names. Unless the quantity names an element, that atom can be of another element from one member to the next, as the one that binds comes first. Outside metals each face has its own zero, its vacuum level, so a change of binding energy between faces includes that of their potentials, and spectra wouldn't show it as it stands. Members can differ in their site and coverage, and their own records have the known errors."], "members": [{"member": "0", "note": "4f7/2 of Hf in Cl3Hf, bonded to 3 Cl, and to 3 O of the surface; its own record has a doubt; its sort is unchecked against measurements", "r²SCAN": 22.41, "HSE06": 22.42, "PBEsol": 22.01}, {"member": "1", "note": "4f7/2 of Hf in Cl2Hf, bonded to 2 Cl, and to 4 O of the surface; its own record has a doubt; its sort is unchecked against measurements", "r²SCAN": 22.56, "HSE06": 22.54, "PBEsol": 22.17}], "agreement": {"margin": 0.1, "all methods": {"on_each_member's_sign": {"agree": 2, "disagree": 0}, "on_each_pair's_order": {"agree": 1, "disagree": 0}}, "HSE06 against r²SCAN": {"on_each_member's_sign": {"agree": 2, "disagree": 0}, "on_each_pair's_order": {"agree": 1, "disagree": 0}, "mean_difference": -0.005, "mean_absolute_difference_as_percent_of_the_mean_size": 0.1, "mean_absolute_difference_in_changes_between_members_as_percent_of_their_mean_size": 20.0}, "PBEsol against r²SCAN": {"on_each_member's_sign": {"agree": 2, "disagree": 0}, "on_each_pair's_order": {"agree": 1, "disagree": 0}, "mean_difference": -0.395, "mean_absolute_difference_as_percent_of_the_mean_size": 1.8, "mean_absolute_difference_in_changes_between_members_as_percent_of_their_mean_size": 6.7}}}, {"quantity": "Cl 2p3/2 binding energy from the clean face's vacuum level, in eV", "methods_and_checks": ["Plane-wave PAW DFT in VASP 6.6.1, as the difference of total energies with and without a core hole, corrected on a surface for the hole's periodic images. Each functional takes the same structure, which r²SCAN+rVV10 in our DFT code relaxed, mostly from a learned potential's proposal. Each element's binding energies are tied to one measured line, so the functionals' agreement on their size shows little, and it's their changes between members that test them. The runs have a frozen core, and on our test molecules r²SCAN's 2p shifts of Al, Si, P and S were on average 6 to 7% larger than all-electron PySCF's, by up to 0.6 eV, and some metals' were off by as large a share or more. A small shift whose initial- and final-state parts nearly cancel can be off by a larger one. A member with unlike atoms of an element gives the sort that its note names. Unless the quantity names an element, that atom can be of another element from one member to the next, as the one that binds comes first. Outside metals each face has its own zero, its vacuum level, so a change of binding energy between faces includes that of their potentials, and spectra wouldn't show it as it stands. Members can differ in their site and coverage, and their own records have the known errors."], "members": [{"member": "0", "note": "2p3/2 of Cl in Cl3Hf, bonded to Hf, and to Al of the surface; the mean of 1 at 204.19 and 1 at 204.76 in r²SCAN; its own record has a doubt; its sort is unchecked against measurements", "r²SCAN": 204.48, "HSE06": 204.47, "PBEsol": 204.5}, {"member": "1", "note": "2p3/2 of Cl in Cl2Hf, bonded to Hf, and to Al of the surface; its own record has a doubt; its sort is unchecked against measurements", "r²SCAN": 205.13, "HSE06": 205.13, "PBEsol": 205.14}], "agreement": {"margin": 0.1, "all methods": {"on_each_member's_sign": {"agree": 2, "disagree": 0}, "on_each_pair's_order": {"agree": 1, "disagree": 0}}, "HSE06 against r²SCAN": {"on_each_member's_sign": {"agree": 2, "disagree": 0}, "on_each_pair's_order": {"agree": 1, "disagree": 0}, "mean_difference": -0.005, "mean_absolute_difference_as_percent_of_the_mean_size": 0.0, "mean_absolute_difference_in_changes_between_members_as_percent_of_their_mean_size": 1.5}, "PBEsol against r²SCAN": {"on_each_member's_sign": {"agree": 2, "disagree": 0}, "on_each_pair's_order": {"agree": 1, "disagree": 0}, "mean_difference": 0.015, "mean_absolute_difference_as_percent_of_the_mean_size": 0.0, "mean_absolute_difference_in_changes_between_members_as_percent_of_their_mean_size": 1.5}}}, {"quantity": "shift from the substrate's own line, of a surface atom that the species has changed, in eV", "methods_and_checks": ["Plane-wave PAW DFT in VASP 6.6.1, as the difference of total energies with and without a core hole, corrected on a surface for the hole's periodic images. Each functional takes the same structure, which r²SCAN+rVV10 in our DFT code relaxed, mostly from a learned potential's proposal. Each element's binding energies are tied to one measured line, so the functionals' agreement on their size shows little, and it's their changes between members that test them. The runs have a frozen core, and on our test molecules r²SCAN's 2p shifts of Al, Si, P and S were on average 6 to 7% larger than all-electron PySCF's, by up to 0.6 eV, and some metals' were off by as large a share or more. A small shift whose initial- and final-state parts nearly cancel can be off by a larger one. A member with unlike atoms of an element gives the sort that its note names. Unless the quantity names an element, that atom can be of another element from one member to the next, as the one that binds comes first. Outside metals each face has its own zero, its vacuum level, so a change of binding energy between faces includes that of their potentials, and spectra wouldn't show it as it stands. Members can differ in their site and coverage, and their own records have the known errors."], "members": [{"member": "0", "note": "1s of surface O bonded to 3 Al, and to Hf of the species; its own record has a doubt; its sort is unchecked against measurements", "r²SCAN": 0.79, "HSE06": 0.85, "PBEsol": 0.77}, {"member": "1", "note": "1s of surface O bonded to Al, and to Hf of the species; its own record has a doubt; its sort is unchecked against measurements", "r²SCAN": 0.29, "HSE06": 0.34, "PBEsol": 0.28}], "agreement": {"margin": 0.1, "all methods": {"on_each_member's_sign": {"agree": 2, "disagree": 0}, "on_each_pair's_order": {"agree": 1, "disagree": 0}}, "HSE06 against r²SCAN": {"on_each_member's_sign": {"agree": 2, "disagree": 0}, "on_each_pair's_order": {"agree": 1, "disagree": 0}, "mean_difference": 0.055, "mean_absolute_difference_as_percent_of_the_mean_size": 10.2, "mean_absolute_difference_in_changes_between_members_as_percent_of_their_mean_size": 2.0}, "PBEsol against r²SCAN": {"on_each_member's_sign": {"agree": 2, "disagree": 0}, "on_each_pair's_order": {"agree": 1, "disagree": 0}, "mean_difference": -0.015, "mean_absolute_difference_as_percent_of_the_mean_size": 2.8, "mean_absolute_difference_in_changes_between_members_as_percent_of_their_mean_size": 2.0}}}]}